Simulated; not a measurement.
{"formula": "LiCuO2", "space_group": "C2/m", "property": "large polarons", "method": {"name": "r²SCAN, by Fröhlich's model and Feynman's solution of it, from the band masses, the Born charges and the vibrations at Γ", "program": "dft", "known_error": "In our tests on six simple semiconductors and halides, the electrons' coupling lay within 20% of the value that follows from measurements in five (listed by Devreese, arXiv:cond-mat/0004497) and was half of it in CuCl (whose measured phonon we took from memory), and holes, edges of d or f bands and compounds of Pb, Bi or Po weren't tested."}, "notes": ["Masses are in electron masses, at the polar phonons' energy from each band edge, and α is the Fröhlich coupling. The model leaves out short-range forces, which can trap a carrier whatever its α.", "Here k is in the reciprocal vectors of the cell that is given.", "The remaining notes are on the crystal's structure and ground state.", "A real form can lie above another if it is made at high pressure or temperature. DFT can also misrank two forms, as r²SCAN puts rutile above anatase, and hcp Co above bcc.", "In our tests on oxides and fluorides of Cu or Ag that is beyond divalent, the gap in r²SCAN was typically 45 to 65% narrower than HSE06's, which may itself be too wide."], "caution": "Some of these results are doubtful; see the notes after them.", "values": {"electron_frohlich_coupling": 1.47, "electron_polaron_binding_meV": 92, "electron_polaron_mass_m_e": 1.2, "hole_frohlich_coupling": null, "hole_polaron_binding_meV": null, "hole_polaron_mass_m_e": null, "mean_longitudinal_polar_phonon_meV": 62}, "structure": {"cell": {"a": 5.722, "b": 2.693, "c": 5.53, "beta": 119.25}, "sites": [["Li", "2a", 0, 0, 0], ["Cu", "2c", 0, 0, 0.5], ["O", "4i", 0.4238, 0, 0.2493]], "relaxed_in": "r²SCAN", "starting_structure": "a calculated one from the Materials Project"}, "ground_state": {"method": "r²SCAN", "program": "dft", "energy_above_hull_meV_per_atom": 26, "magnetic_order": "none"}, "notes_on_the_results": {"notes": ["ε∞ is 6.51 and ε₀ is 13.5, and 1/ε∞ − 1/ε₀, as a mean over directions, is 0.0869. The longitudinal polar modes that screen most lie between 39 and 88 meV.", "Electrons, at a point near k = (0, 0.3, 0.5): the conductivity mass is 0.88, and α uses ⟨√m⟩² = 1.0. Summed over the polar modes, α is 1.47, and with a mean phonon of 61 meV the length √(ħ/2mω) is 7.7 Å. The polaron is bound by 91.7 meV, and its mass is 1.2. With the band's anisotropy, the coupling is taken to add to the polaron's mass as α = 1.62 would in a round band. By direction and band, the masses run from about 0.60 to 4.8 or more, so one mass stands for them only roughly. Another valley at a point near k = (0.98, 0.27, 0.01), 0.09 eV further from the gap, is left out.", "Holes, at a point near k = (0.05, 0, −0.26): the conductivity mass is 2.4, and α uses ⟨√m⟩² = 2.9. Summed over the polar modes, α is 2.17, and with a mean phonon of 62 meV the length √(ħ/2mω) is 4.6 Å. The polaron is bound by 139 meV, and its mass is 4.1. With the band's anisotropy, the coupling is taken to add to the polaron's mass as α = 2.65 would in a round band. By direction and band, the masses run from about 1.6 to 13 or more, so one mass stands for them only roughly. So heavy a carrier, with so short a length, may really be a small polaron, which this model doesn't describe. None of these numbers for the holes counts as a value, since in r²SCAN another valley at the zone-boundary point k = (0.5, 0.5, 0), or a flat stretch of the band, lies within 0.05 eV of their edge, and the model leaves that out.", "With so narrow a calculated gap, ε∞ and a light band's mass can be far off, and the polarons' values with them.", "The remaining notes are on the crystal's structure and ground state.", "The crystal lies 26 meV per atom above another structure of this formula, one from OQMD in space group P2_1/c."]}, "run_times": {"this_property": ["r²SCAN DFPT Γ-point phonons, permittivity and Born charges with their ground state (4 atoms, 675 k-points, further k-points of its own for the field's response): 21 s on 16 vCPUs (AMD EPYC).", "r²SCAN single point with band energies, 8 runs (4 atoms, 675 k-points): from 5 s (bands at 15 k-points) to 9 s (bands at 7 k-points) on 4 vCPUs (AMD EPYC), summing to 59 s.", "Together these used 9.5 vCPU-minutes."]}}